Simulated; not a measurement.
{"formula": "V4O5F7", "space_group": "P1", "property": "effective masses", "method": {"name": "r²SCAN+U without spin–orbit coupling or phonons, as the bare bands' conductivity masses, averaged over each edge's carriers at 300 K", "program": "The DFT code and BoltzTraP2 26.3.1"}, "notes": ["A carrier's mass is the harmonic mean over directions.", "The distance to the next band is the least at one k-point, among the states within 0.1 eV of the edge.", "The moments are held in their order, which a real crystal may have lost at 300 K. Another order, even of nearly the same energy, can halve or double a heavy mass.", "Values are capped at 50 mₑ. A heavier mass is only rough, and the interpolation's noise can make it far too light.", "These masses can depend strongly on the U, and with the same U two codes differed by a quarter in one of our tests. Real carriers in such a crystal may hop as small polarons, which are left out.", "The remaining notes are on the crystal's structure and ground state.", "In our tests on five chlorides and bromides, the gap in r²SCAN with a U was up to 1.5 eV too narrow. We have tested no fluoride, whose gap may be several eV too narrow.", "r²SCAN+U can choose the wrong magnetic order, or give one to a crystal that really has none.", "A U can give moments to a compound with one d electron that really has none, as it does the metal SrVO₃, and VO₂, whose ions really pair."], "caution": "Some of these results are doubtful; see the notes after them.", "structure": {"cell": {"a": 5.098, "b": 5.27, "c": 8.97, "alpha": 73.26, "beta": 73.6, "gamma": 61.19}, "sites": [["V", "1a", 0, 0, 0], ["V", "1a", 0.1978, 0.258, 0.2529], ["V", "1a", 0.4217, 0.5326, 0.4969], ["V", "1a", 0.73, 0.7805, 0.7587], ["O", "1a", 0.0652, 0.6838, 0.588], ["O", "1a", 0.0667, 0.1113, 0.1708], ["O", "1a", 0.355, 0.8477, 0.9167], ["O", "1a", 0.3872, 0.4395, 0.3476], ["O", "1a", 0.8478, 0.9233, 0.8522], ["F", "1a", 0.4418, 0.8914, 0.3847], ["F", "1a", 0.5045, 0.1549, 0.6282], ["F", "1a", 0.5549, 0.2053, 0.0936], ["F", "1a", 0.5602, 0.6092, 0.6661], ["F", "1a", 0.885, 0.3504, 0.4332], ["F", "1a", 0.9267, 0.3872, 0.8755], ["F", "1a", 0.9827, 0.6569, 0.1475]], "relaxed_in": "r²SCAN+U (U = 1 eV on V)", "starting_structure": "a calculated one from the Materials Project"}, "values": {"electron_mass_mₑ": 1.7, "electron_masses_by_direction_mₑ": {"at 14° from [111]": 0.98, "at 28° from [10−1]": 1.3, "at 26° from the normal to the ac plane": "over 50"}, "electron_density_of_states_mass_mₑ": 3.2, "effective_density_of_conduction_states_at_300_K_per_cm3": 1.5e+20, "distance_to_the_next_conduction_band_of_its_spin_eV": 0.31, "hole_mass_mₑ": 29, "hole_masses_by_direction_mₑ": {"at 22° from the normal to the bc plane": 16, "at 21° from b": 38, "at 20° from [1−11]": "over 50"}, "hole_density_of_states_mass_mₑ": 22, "effective_density_of_valence_states_at_300_K_per_cm3": 2.6e+21, "distance_to_the_next_valence_band_of_its_spin_eV": 0.02}, "ground_state": {"method": "r²SCAN+U", "program": "dft", "energy_above_hull_meV_per_atom": 14, "magnetic_order": "antiferromagnetic"}, "notes_on_the_results": {"notes": ["Electrons: 0.98 mₑ at 14° from [111], 1.30 at 28° from [10−1] and 2700 at 26° from the normal to the ac plane, with a harmonic mean of 1.67. Their density-of-states mass, with all bands and valleys, is 3.23 mₑ. At the edge's own wavevector, the next band of its spin lies 0.44 eV higher. Among the states within 0.1 eV of the edge, that vertical distance falls to about 0.31 eV.", "Holes: 15.8 mₑ at 22° from the normal to the bc plane, 37.7 at 21° from b and 66 at 20° from [1−11], with a harmonic mean of 28.6. Their density-of-states mass, with all bands and valleys, is 21.9 mₑ. At the edge's own wavevector, the next band of its spin lies 0.07 eV lower. Among the states within 0.1 eV of the edge, that vertical distance falls to about 0.02 eV.", "The gap of these bands, 1.34 eV, is well under HSE06's, 2.77, but HSE06 can overstate the gaps of such compounds, so either may be the nearer.", "The magnetic cell is twice as large as the crystal's primitive cell. That folds the bands, so the next band can be the same one, brought from another wavevector.", "The remaining notes are on the crystal's structure and ground state.", "Another structure of this formula, one from the Materials Project in space group P1 too but with its atoms arranged differently, lies 8 meV per atom below the crystal."], "on_the_method": {"known_error": "We have no test on magnets or on bands as narrow as its holes', whose masses depend strongly on the functional and the U, and whose real carriers often hop as small polarons."}}, "run_times": {"this_property": ["r²SCAN+U single point with band energies, 6 runs (32 atoms, 120 k-points, spin-polarised): from 46 s (bands at 1 k-point) to 7.8 min (bands at 320 k-points) on 16 vCPUs, summing to 28 min.", "BoltzTraP2, band interpolation and Boltzmann transport (32 atoms, 12 bands, 586 irreducible k-points): 6 s on 4 vCPUs (AMD EPYC).", "Together these used 7.5 vCPU-hours."]}}